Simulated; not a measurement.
{"material": "amorphous Y₀.₈Al₀.₂O₁.₅ on SiGe", "family": "amorphous insulators on silicon, germanium and other cubic channels", "design": {"channel": "SiGe", "host": "Y", "guest": "Al", "share": 0.2, "nitrogen": 0}, "what": "one periodic stack of amorphous Y₀.₈Al₀.₂O₁.₅ and SiGe(001), with two interfaces", "formula": "Al10Y40Ge44O91Si44", "method": "A stack is periodic, with two abrupt interfaces on SiGe(001), and has no native oxide, interlayer, hydrogen or fixed charge. The insulator has just enough extra anions to take the electrons of the faces' cut bonds. The channel is an unstrained, ordered cell of eight atoms, and not a random alloy. The insulator was melted and quenched between the faces by the learned potential PET-MAD, with every mass set to 25 u, under restraints that keep the channel whole, its back bonds free of anions, the anions apart and the film unpolarised. Then r²SCAN relaxed it for up to about eight steps at one k-point, with the channel's inner planes held, and lined up the two sides by the potentials at their atoms. The insulator's edges are medians over 6 cells of the glass alone, which PET-MAD quenched and r²SCAN relaxed. They are from PBE0 with 1/ε∞ of exact exchange, in one snapshot of PET-MAD's zero-point and 300 K vibrations. The channel's edges are HSE06's at r²SCAN's lattice, with the valence edge raised as spin–orbit coupling raises r²SCAN's. The code is our DFT code, but for the channel's lattice and spin–orbit shift and the glass's ε∞, which are VASP's.", "check_against_measurements": {"summary": "This method failed its check, against internal photoemission from one group on 12 channels and photoemission from seven groups on silicon. Between channels, a change in the insulator's conduction edge over the channel's valence edge was 0.68 eV off (root mean square), where 0.5 was allowed and predicting no change gives 0.70. A change of insulator was 0.69 eV off for electrons, against 0.64, and 0.87 for holes, against 0.92. Without silica, both were about twice as far off as predicting no change. Against internal photoemission, the conduction edges of insulators other than silica lay 0.5 eV too low on silicon, on average, and 0.5 eV too high on germanium. Barriers for holes were 0.7 eV too high on average, and Al₂O₃'s and HfO₂'s on silicon 0.9 to 2.3 eV too high. Nine of the alloy channels weren't compared, SiGe among them. The channel's gap, which the barrier for electrons subtracts, is unchecked, as are the density, the permittivity and the bonds.", "properties": {}}, "caveats": ["The potential feels no long-range field, and it sets where the ions near the interface end up, and so the interface's dipole. Melting eight pairs again in r²SCAN moved their mean barriers by up to 0.7 eV, and the standard errors leave that out.", "A stack has a gap if r²SCAN gives it over 0.3 eV at its one k-point. The others are averaged in, and the mean is unsound if they are the majority.", "By our own rule, a cell is partly crystallised if its cations' strongest Bragg peak is over half a perfect crystal's. Glassy ones have 0.15 to 0.4 of it, and some lie between.", "The hybrid's gaps of these glasses can miss those of real films by about 2 eV either way. Silica's is 9.9 eV against a measured 8.9 (Afanas'ev and Stesmans, 2000)."], "this_stack": {"electron_barrier_ev": 2.041, "hole_barrier_ev": 3.176, "r2scan_gap_at_one_k_point_ev": 0.986}, "mean_of_all_stacks": {"electron_barrier_ev": 2.325, "hole_barrier_ev": 2.889, "percent_with_a_gap": 80.0}, "partly_crystallised": false, "strongest_bragg_peak_of_the_cations": 0.293, "mean_atom_of_the_channel_faces": {"bonds_to_insulator_anions": 2.062, "bonds_to_insulator_cations": 0.0, "bonds_along_the_face": 0.0, "share_with_under_four_bonds": 0.0}, "largest_force_left_ev_angstrom": 0.053, "quench_ps": 14.1, "structure_from_learned_potential": {"lattice_angstrom": [[11.106, 0.0, 0.0], [0.0, 11.106, 0.0], [0.0, 0.0, 31.886]], "sites_fractional": [["Si", 0.0253, 0.0062, 0.4331], ["Ge", 0.2353, 0.2288, 0.4318], ["Si", 0.019, 0.5149, 0.4384], ["Ge", 0.2287, 0.7405, 0.4314], ["Si", 0.5532, 0.994, 0.4549], ["Ge", 0.7365, 0.2287, 0.4382], ["Si", 0.5282, 0.5224, 0.4419], ["Ge", 0.7422, 0.7292, 0.4276], ["Si", 0.1214, 0.378, 0.3933], ["Ge", 0.3947, 0.1066, 0.3966], ["Si", 0.1212, 0.8758, 0.3867], ["Ge", 0.3844, 0.6207, 0.3947], ["Si", 0.6156, 0.3716, 0.396], ["Ge", 0.8823, 0.1217, 0.3936], ["Si", 0.6163, 0.8788, 0.3934], ["Ge", 0.8845, 0.6101, 0.3893], ["Si", 0.0026, 0.251, 0.3494], ["Ge", 0.2541, 0.0052, 0.3482], ["Si", 0.9992, 0.7461, 0.3469], ["Ge", 0.2494, 0.5005, 0.3497], ["Si", 0.4983, 0.2469, 0.3503], ["Ge", 0.7463, 0.0003, 0.3498], ["Si", 0.5013, 0.751, 0.3494], ["Ge", 0.7429, 0.4917, 0.3491], ["Si", 0.1223, 0.125, 0.3048], ["Ge", 0.3778, 0.375, 0.3048], ["Si", 0.1223, 0.625, 0.3048], ["Ge", 0.3778, 0.875, 0.3048], ["Si", 0.6223, 0.125, 0.3048], ["Ge", 0.8778, 0.375, 0.3048], ["Si", 0.6223, 0.625, 0.3048], ["Ge", 0.8778, 0.875, 0.3048], ["Si", 0.0027, 0.0, 0.2612], ["Ge", 0.2472, 0.25, 0.2612], ["Si", 0.0027, 0.5, 0.2612], ["Ge", 0.2472, 0.75, 0.2612], ["Si", 0.5027, 0.0, 0.2612], ["Ge", 0.7472, 0.25, 0.2612], ["Si", 0.5027, 0.5, 0.2612], ["Ge", 0.7472, 0.75, 0.2612], ["Si", 0.1223, 0.375, 0.2177], ["Ge", 0.3778, 0.125, 0.2177], ["Si", 0.1223, 0.875, 0.2177], ["Ge", 0.3778, 0.625, 0.2177], ["Si", 0.6223, 0.375, 0.2177], ["Ge", 0.8778, 0.125, 0.2177], ["Si", 0.6223, 0.875, 0.2177], ["Ge", 0.8778, 0.625, 0.2177], ["Si", 0.0027, 0.25, 0.1741], ["Ge", 0.2472, 0.0, 0.1741], ["Si", 0.0027, 0.75, 0.1741], ["Ge", 0.2472, 0.5, 0.1741], ["Si", 0.5027, 0.25, 0.1741], ["Ge", 0.7472, 0.0, 0.1741], ["Si", 0.5027, 0.75, 0.1741], ["Ge", 0.7472, 0.5, 0.1741], ["Si", 0.1223, 0.125, 0.1306], ["Ge", 0.3778, 0.375, 0.1306], ["Si", 0.1223, 0.625, 0.1306], ["Ge", 0.3778, 0.875, 0.1306], ["Si", 0.6223, 0.125, 0.1306], ["Ge", 0.8778, 0.375, 0.1306], ["Si", 0.6223, 0.625, 0.1306], ["Ge", 0.8778, 0.875, 0.1306], ["Si", 0.0064, 0.9981, 0.0867], ["Ge", 0.2545, 0.2438, 0.0877], ["Si", 0.0054, 0.5003, 0.0867], ["Ge", 0.2503, 0.7484, 0.0837], ["Si", 0.5059, 0.0007, 0.0852], ["Ge", 0.7479, 0.2504, 0.0845], ["Si", 0.5044, 0.5035, 0.0854], ["Ge", 0.749, 0.7496, 0.0893], ["Si", 0.1308, 0.3711, 0.0462], ["Ge", 0.3932, 0.1352, 0.0404], ["Si", 0.1247, 0.8773, 0.0402], ["Ge", 0.3913, 0.6333, 0.0384], ["Si", 0.6268, 0.3839, 0.0403], ["Ge", 0.888, 0.1262, 0.043], ["Si", 0.6314, 0.8717, 0.0441], ["Ge", 0.8875, 0.6395, 0.0461], ["Si", 0.0232, 0.2429, 0.001], ["Ge", 0.2392, 0.0285, 0.9995], ["Si", 0.9898, 0.7657, 0.9964], ["Ge", 0.2784, 0.4719, 0.0025], ["Si", 0.4983, 0.2788, 0.9932], ["Ge", 0.78, 0.9757, 0.0008], ["Si", 0.5333, 0.7495, 0.9943], ["Ge", 0.7448, 0.5377, 0.0013], ["O", 0.3723, 0.689, 0.8154], ["Y", 0.6593, 0.9336, 0.6231], ["O", 0.373, 0.7916, 0.741], ["O", 0.933, 0.4704, 0.591], ["Y", 0.7901, 0.2128, 0.9262], ["O", 0.699, 0.2885, 0.5733], ["Y", 0.8832, 0.9237, 0.903], ["Y", 0.2087, 0.9141, 0.7275], ["Y", 0.6862, 0.726, 0.5276], ["O", 0.1119, 0.6289, 0.4522], ["O", 0.4706, 0.7132, 0.5353], ["O", 0.8489, 0.9561, 0.8317], ["O", 0.577, 0.8897, 0.49], ["O", 0.2643, 0.7866, 0.4839], ["Y", 0.6743, 0.5858, 0.9049], ["Y", 0.6806, 0.2728, 0.6425], ["Al", 0.7885, 0.4545, 0.7043], ["O", 0.1451, 0.1677, 0.8372], ["O", 0.7405, 0.0225, 0.9497], ["Al", 0.36, 0.176, 0.5148], ["O", 0.104, 0.4612, 0.7287], ["O", 0.1167, 0.1179, 0.4475], ["O", 0.0841, 0.9198, 0.8756], ["O", 0.9649, 0.1997, 0.5638], ["Y", 0.0887, 0.0956, 0.5214], ["O", 0.3873, 0.3605, 0.8356], ["Y", 0.4779, 0.0037, 0.916], ["Y", 0.7834, 0.7599, 0.82], ["Y", 0.4868, 0.5262, 0.8176], ["O", 0.141, 0.6763, 0.801], ["O", 0.2447, 0.9413, 0.7996], ["Y", 0.0136, 0.4959, 0.9322], ["Y", 0.3951, 0.9003, 0.528], ["O", 0.8548, 0.3413, 0.6724], ["Y", 0.7134, 0.1206, 0.8128], ["Y", 0.6339, 0.129, 0.5358], ["O", 0.5685, 0.2263, 0.9529], ["O", 0.9479, 0.3149, 0.9656], ["O", 0.4798, 0.8531, 0.6556], ["O", 0.7241, 0.3808, 0.8925], ["O", 0.3767, 0.5222, 0.5729], ["O", 0.6544, 0.7395, 0.6009], ["O", 0.8462, 0.7802, 0.7461], ["Y", 0.9749, 0.6267, 0.7451], ["O", 0.1552, 0.4249, 0.6158], ["Y", 0.3125, 0.6008, 0.5156], ["O", 0.6717, 0.5844, 0.8316], ["O", 0.3783, 0.6358, 0.6667], ["O", 0.9577, 0.4635, 0.4799], ["Y", 0.3624, 0.0025, 0.6299], ["Y", 0.8483, 0.3943, 0.534], ["Y", 0.5459, 0.294, 0.8785], ["Al", 0.0757, 0.541, 0.5888], ["O", 0.0705, 0.6483, 0.6303], ["O", 0.155, 0.6006, 0.8794], ["Y", 0.4514, 0.8776, 0.803], ["O", 0.3669, 0.0467, 0.7078], ["O", 0.138, 0.4264, 0.8144], ["Al", 0.8993, 0.0586, 0.5861], ["O", 0.4938, 0.8371, 0.9577], ["Y", 0.0376, 0.0168, 0.8145], ["O", 0.0206, 0.965, 0.5674], ["Al", 0.4539, 0.7508, 0.696], ["O", 0.7518, 0.27, 0.4912], ["O", 0.3234, 0.3855, 0.6778], ["O", 0.533, 0.4103, 0.6266], ["O", 0.8375, 0.594, 0.6873], ["O", 0.9222, 0.6139, 0.8118], ["O", 0.462, 0.4816, 0.4849], ["Y", 0.2495, 0.2064, 0.696], ["O", 0.6248, 0.6402, 0.9774], ["O", 0.88, 0.7262, 0.5571], ["O", 0.2063, 0.5004, 0.955], ["O", 0.0055, 0.9475, 0.4794], ["O", 0.9673, 0.4458, 0.865], ["Y", 0.8016, 0.4271, 0.8238], ["O", 0.4076, 0.8861, 0.8689], ["O", 0.6422, 0.3075, 0.8153], ["O", 0.4872, 0.5104, 0.8883], ["O", 0.8677, 0.1052, 0.638], ["Al", 0.0578, 0.3097, 0.8456], ["O", 0.127, 0.6184, 0.5441], ["O", 0.3359, 0.5251, 0.7553], ["Y", 0.341, 0.3482, 0.6093], ["O", 0.6302, 0.6255, 0.4521], ["Y", 0.2867, 0.4523, 0.893], ["O", 0.4575, 0.0749, 0.4872], ["Y", 0.2278, 0.7908, 0.8586], ["O", 0.3877, 0.3668, 0.9775], ["Y", 0.3393, 0.1708, 0.8153], ["Y", 0.5551, 0.4309, 0.5535], ["Al", 0.0636, 0.5631, 0.8346], ["Al", 0.2735, 0.674, 0.7679], ["O", 0.6462, 0.3867, 0.7038], ["Y", 0.8445, 0.6694, 0.6227], ["Y", 0.0991, 0.8413, 0.6144], ["O", 0.9022, 0.8487, 0.6434], ["O", 0.2767, 0.1776, 0.6278], ["Y", 0.4868, 0.4815, 0.6932], ["O", 0.7758, 0.7573, 0.8882], ["O", 0.1619, 0.7082, 0.7218], ["O", 0.2653, 0.2691, 0.7607], ["O", 0.1389, 0.3214, 0.8968], ["O", 0.8967, 0.8716, 0.9788], ["O", 0.7084, 0.5315, 0.5361], ["O", 0.0594, 0.2149, 0.6897], ["Y", 0.1563, 0.1212, 0.907], ["O", 0.6653, 0.089, 0.4568], ["O", 0.4543, 0.2562, 0.5481], ["Y", 0.9976, 0.7546, 0.5083], ["O", 0.1825, 0.9436, 0.6608], ["O", 0.2871, 0.0068, 0.9473], ["O", 0.821, 0.7598, 0.4748], ["O", 0.5195, 0.0689, 0.7891], ["O", 0.7739, 0.12, 0.739], ["O", 0.8548, 0.4372, 0.7538], ["O", 0.9294, 0.2463, 0.8118], ["Y", 0.9974, 0.2859, 0.6301], ["Y", 0.5706, 0.055, 0.7195], ["O", 0.1235, 0.1464, 0.9812], ["O", 0.5119, 0.9885, 0.577], ["Y", 0.1944, 0.5515, 0.6766], ["O", 0.6289, 0.8238, 0.7795], ["O", 0.0312, 0.6852, 0.9583], ["O", 0.5845, 0.6705, 0.7117], ["O", 0.6892, 0.9063, 0.6964], ["O", 0.8161, 0.5255, 0.9521], ["O", 0.6526, 0.1211, 0.8782], ["O", 0.2699, 0.0641, 0.5382], ["Y", 0.9305, 0.2547, 0.7391], ["Al", 0.216, 0.4167, 0.7659], ["Y", 0.4487, 0.7047, 0.6036], ["O", 0.381, 0.1541, 0.8834], ["Y", 0.8855, 0.9719, 0.6986], ["O", 0.7601, 0.0121, 0.5666], ["O", 0.2581, 0.2649, 0.4864], ["O", 0.0332, 0.0018, 0.7449], ["Al", 0.6929, 0.7785, 0.7306], ["O", 0.2998, 0.8352, 0.5887], ["O", 0.9467, 0.1162, 0.9031], ["O", 0.58, 0.1102, 0.6541]]}, "structure_after_r2scan": {"lattice_angstrom": [[11.106, 0.0, 0.0], [0.0, 11.106, 0.0], [0.0, 0.0, 31.886]], "sites_fractional": [["Si", 0.0217, 0.0052, 0.4325], ["Ge", 0.2301, 0.229, 0.4321], ["Si", 0.0143, 0.5123, 0.4378], ["Ge", 0.2236, 0.7381, 0.4315], ["Si", 0.5388, 0.9976, 0.4517], ["Ge", 0.7273, 0.2269, 0.4377], ["Si", 0.521, 0.5223, 0.441], ["Ge", 0.7375, 0.7262, 0.4276], ["Si", 0.1186, 0.3754, 0.3933], ["Ge", 0.3902, 0.1086, 0.3977], ["Si", 0.1181, 0.8732, 0.3868], ["Ge", 0.3803, 0.6221, 0.3944], ["Si", 0.6115, 0.3704, 0.3959], ["Ge", 0.8771, 0.122, 0.3941], ["Si", 0.6161, 0.876, 0.3937], ["Ge", 0.8811, 0.6105, 0.3893], ["Si", 0.9997, 0.249, 0.3492], ["Ge", 0.2526, 0.003, 0.3485], ["Si", 0.9968, 0.7443, 0.3465], ["Ge", 0.2471, 0.4989, 0.3495], ["Si", 0.4959, 0.2454, 0.35], ["Ge", 0.7444, 0.998, 0.3494], ["Si", 0.5005, 0.7508, 0.349], ["Ge", 0.741, 0.4901, 0.3488], ["Si", 0.1223, 0.125, 0.3048], ["Ge", 0.3778, 0.375, 0.3048], ["Si", 0.1223, 0.625, 0.3048], ["Ge", 0.3778, 0.875, 0.3048], ["Si", 0.6223, 0.125, 0.3048], ["Ge", 0.8778, 0.375, 0.3048], ["Si", 0.6223, 0.625, 0.3048], ["Ge", 0.8778, 0.875, 0.3048], ["Si", 0.0027, 0.0, 0.2612], ["Ge", 0.2472, 0.25, 0.2612], ["Si", 0.0027, 0.5, 0.2612], ["Ge", 0.2472, 0.75, 0.2612], ["Si", 0.5027, 0.0, 0.2612], ["Ge", 0.7472, 0.25, 0.2612], ["Si", 0.5027, 0.5, 0.2612], ["Ge", 0.7472, 0.75, 0.2612], ["Si", 0.1223, 0.375, 0.2177], ["Ge", 0.3778, 0.125, 0.2177], ["Si", 0.1223, 0.875, 0.2177], ["Ge", 0.3778, 0.625, 0.2177], ["Si", 0.6223, 0.375, 0.2177], ["Ge", 0.8778, 0.125, 0.2177], ["Si", 0.6223, 0.875, 0.2177], ["Ge", 0.8778, 0.625, 0.2177], ["Si", 0.0027, 0.25, 0.1741], ["Ge", 0.2472, 0.0, 0.1741], ["Si", 0.0027, 0.75, 0.1741], ["Ge", 0.2472, 0.5, 0.1741], ["Si", 0.5027, 0.25, 0.1741], ["Ge", 0.7472, 0.0, 0.1741], ["Si", 0.5027, 0.75, 0.1741], ["Ge", 0.7472, 0.5, 0.1741], ["Si", 0.1223, 0.125, 0.1306], ["Ge", 0.3778, 0.375, 0.1306], ["Si", 0.1223, 0.625, 0.1306], ["Ge", 0.3778, 0.875, 0.1306], ["Si", 0.6223, 0.125, 0.1306], ["Ge", 0.8778, 0.375, 0.1306], ["Si", 0.6223, 0.625, 0.1306], ["Ge", 0.8778, 0.875, 0.1306], ["Si", 0.004, 0.9987, 0.0867], ["Ge", 0.2529, 0.2444, 0.0879], ["Si", 0.0033, 0.5009, 0.0872], ["Ge", 0.2479, 0.75, 0.0842], ["Si", 0.5039, 0.0015, 0.0853], ["Ge", 0.7457, 0.2515, 0.0851], ["Si", 0.5014, 0.5052, 0.0856], ["Ge", 0.7478, 0.7505, 0.0895], ["Si", 0.1254, 0.3695, 0.0468], ["Ge", 0.3891, 0.1341, 0.0397], ["Si", 0.1204, 0.8763, 0.0399], ["Ge", 0.3849, 0.6334, 0.0383], ["Si", 0.6228, 0.3837, 0.0407], ["Ge", 0.8826, 0.126, 0.0432], ["Si", 0.6279, 0.8716, 0.0443], ["Ge", 0.8843, 0.6377, 0.046], ["Si", 0.0175, 0.2418, 0.0015], ["Ge", 0.2324, 0.0285, 0.9996], ["Si", 0.9835, 0.7653, 0.9965], ["Ge", 0.2704, 0.4712, 0.0036], ["Si", 0.4921, 0.2805, 0.9941], ["Ge", 0.7748, 0.9752, 0.0011], ["Si", 0.5281, 0.7497, 0.9953], ["Ge", 0.7389, 0.5377, 0.0019], ["O", 0.3583, 0.6876, 0.815], ["Y", 0.6481, 0.9346, 0.6225], ["O", 0.3584, 0.7873, 0.7406], ["O", 0.9203, 0.4696, 0.5908], ["Y", 0.7803, 0.2126, 0.9264], ["O", 0.6866, 0.2893, 0.5728], ["Y", 0.8695, 0.9217, 0.902], ["Y", 0.1937, 0.9086, 0.7262], ["Y", 0.6745, 0.7283, 0.5276], ["O", 0.1088, 0.6246, 0.4519], ["O", 0.4613, 0.7141, 0.5352], ["O", 0.8356, 0.9529, 0.8319], ["O", 0.5573, 0.8887, 0.4861], ["O", 0.2545, 0.7858, 0.4841], ["Y", 0.6627, 0.5828, 0.9052], ["Y", 0.6682, 0.2713, 0.6423], ["Al", 0.7746, 0.4555, 0.7037], ["O", 0.1317, 0.1626, 0.8365], ["O", 0.7333, 0.0227, 0.9504], ["Al", 0.3495, 0.1774, 0.515], ["O", 0.0874, 0.4519, 0.7269], ["O", 0.1133, 0.116, 0.4473], ["O", 0.0694, 0.9164, 0.8756], ["O", 0.951, 0.2024, 0.5624], ["Y", 0.0783, 0.0964, 0.5211], ["O", 0.3728, 0.3603, 0.8357], ["Y", 0.4634, 0.0001, 0.9154], ["Y", 0.7673, 0.7565, 0.8193], ["Y", 0.4717, 0.5254, 0.8182], ["O", 0.1268, 0.6684, 0.8011], ["O", 0.2256, 0.9281, 0.7993], ["Y", 0.0041, 0.4944, 0.9322], ["Y", 0.3852, 0.9015, 0.5266], ["O", 0.8424, 0.341, 0.6727], ["Y", 0.7014, 0.1183, 0.8122], ["Y", 0.6212, 0.1304, 0.5344], ["O", 0.5605, 0.2293, 0.9532], ["O", 0.9423, 0.3127, 0.9658], ["O", 0.468, 0.8535, 0.6561], ["O", 0.7124, 0.3805, 0.8924], ["O", 0.366, 0.5231, 0.5727], ["O", 0.6437, 0.741, 0.6005], ["O", 0.8289, 0.7674, 0.749], ["Y", 0.9608, 0.6219, 0.7462], ["O", 0.1419, 0.4235, 0.615], ["Y", 0.3026, 0.6005, 0.515], ["O", 0.6568, 0.5828, 0.8316], ["O", 0.3648, 0.6349, 0.6661], ["O", 0.95, 0.4654, 0.4796], ["Y", 0.3488, 0.0008, 0.629], ["Y", 0.8366, 0.3956, 0.5332], ["Y", 0.5359, 0.2912, 0.8784], ["Al", 0.0628, 0.5405, 0.5882], ["O", 0.0577, 0.6477, 0.6296], ["O", 0.1436, 0.5922, 0.8795], ["Y", 0.4335, 0.8781, 0.8021], ["O", 0.3517, 0.0441, 0.7075], ["O", 0.1181, 0.4197, 0.8122], ["Al", 0.8846, 0.0618, 0.584], ["O", 0.4872, 0.8352, 0.9582], ["Y", 0.0247, 0.0105, 0.8135], ["O", 0.0085, 0.97, 0.5675], ["Al", 0.4409, 0.7486, 0.6958], ["O", 0.7366, 0.272, 0.4908], ["O", 0.3091, 0.3828, 0.6774], ["O", 0.5197, 0.4088, 0.6264], ["O", 0.8275, 0.5929, 0.6864], ["O", 0.9083, 0.609, 0.8137], ["O", 0.4546, 0.4836, 0.4845], ["Y", 0.2322, 0.2014, 0.695], ["O", 0.6187, 0.6395, 0.9786], ["O", 0.8744, 0.7276, 0.5574], ["O", 0.1954, 0.4967, 0.9563], ["O", 0.9991, 0.9459, 0.4786], ["O", 0.955, 0.439, 0.8658], ["Y", 0.7883, 0.4255, 0.8244], ["O", 0.391, 0.8843, 0.8684], ["O", 0.6297, 0.305, 0.8156], ["O", 0.476, 0.5073, 0.8888], ["O", 0.8487, 0.1092, 0.6356], ["Al", 0.0439, 0.3045, 0.8454], ["O", 0.117, 0.6164, 0.5437], ["O", 0.3187, 0.5214, 0.7552], ["Y", 0.3283, 0.3474, 0.6087], ["O", 0.6254, 0.6227, 0.4516], ["Y", 0.2771, 0.447, 0.895], ["O", 0.4503, 0.0804, 0.4882], ["Y", 0.2125, 0.7864, 0.8578], ["O", 0.3814, 0.3687, 0.9787], ["Y", 0.3266, 0.1737, 0.8152], ["Y", 0.5439, 0.4317, 0.5533], ["Al", 0.0508, 0.5559, 0.8349], ["Al", 0.2589, 0.6706, 0.7678], ["O", 0.633, 0.3867, 0.7029], ["Y", 0.8333, 0.6708, 0.6224], ["Y", 0.0852, 0.8404, 0.6126], ["O", 0.8913, 0.8515, 0.6427], ["O", 0.2633, 0.1763, 0.6274], ["Y", 0.473, 0.4793, 0.692], ["O", 0.7614, 0.7549, 0.8882], ["O", 0.1475, 0.7029, 0.7222], ["O", 0.2501, 0.265, 0.7597], ["O", 0.1295, 0.3164, 0.896], ["O", 0.8893, 0.8704, 0.9792], ["O", 0.6978, 0.5343, 0.5371], ["O", 0.0394, 0.2033, 0.6887], ["Y", 0.1416, 0.1158, 0.9066], ["O", 0.656, 0.0877, 0.4557], ["O", 0.4414, 0.2574, 0.5492], ["Y", 0.9883, 0.7511, 0.5072], ["O", 0.1678, 0.9415, 0.6597], ["O", 0.2762, 0.0048, 0.9471], ["O", 0.811, 0.7584, 0.4757], ["O", 0.5029, 0.0701, 0.7892], ["O", 0.7629, 0.1215, 0.7385], ["O", 0.8385, 0.4388, 0.7538], ["O", 0.9143, 0.2431, 0.8118], ["Y", 0.9826, 0.2869, 0.6293], ["Y", 0.5579, 0.0499, 0.7194], ["O", 0.1171, 0.1453, 0.9815], ["O", 0.5003, 0.986, 0.5768], ["Y", 0.1801, 0.5497, 0.6762], ["O", 0.6133, 0.8309, 0.7779], ["O", 0.0229, 0.6848, 0.958], ["O", 0.5726, 0.6706, 0.7112], ["O", 0.6839, 0.9065, 0.6955], ["O", 0.8069, 0.5228, 0.9523], ["O", 0.6446, 0.1202, 0.8784], ["O", 0.2591, 0.065, 0.5379], ["Y", 0.9187, 0.2593, 0.7392], ["Al", 0.1998, 0.4123, 0.7645], ["Y", 0.4367, 0.7062, 0.6031], ["O", 0.3721, 0.1534, 0.8831], ["Y", 0.8781, 0.9852, 0.695], ["O", 0.7466, 0.0112, 0.5648], ["O", 0.249, 0.2674, 0.4866], ["O", 0.02, 0.995, 0.7443], ["Al", 0.6812, 0.7792, 0.73], ["O", 0.2881, 0.8352, 0.5879], ["O", 0.9362, 0.1151, 0.9033], ["O", 0.5674, 0.1091, 0.6547]]}, "definitions": "The barrier for holes is the channel's valence edge less the insulator's, and that for electrons is the insulator's conduction edge less the channel's. By our own rule, the glass's valence edge passes over one filled level for every 20 anions, which in oxides usually puts it 0.2 to 0.7 eV under the highest, and with nitrogen can put it further. Its conduction edge passes over up to as many empty levels that are spread over fewer than ten atoms.", "run_times": ["r²SCAN and HSE06 on the channel's crystal in our DFT code (8 atoms): 40 s on 16 vCPUs (AMD EPYC).", "melt, quench and vibrations of the glass with PET-MAD, 6 runs (100 atoms): 1,628 to 1,835 s each on 4 vCPUs (AMD EPYC, Intel Xeon).", "r²SCAN relaxation of the glass in our DFT code, 6 runs (100 atoms): 88 to 340 s each on 16 vCPUs (AMD EPYC, Intel Xeon).", "levels of the glass in our DFT code, once with HSE06 and twice with dielectric-dependent PBE0, 6 runs (100 atoms): 212 to 380 s each on 16 vCPUs (AMD EPYC, Intel Xeon).", "melt and quench of the insulator on the channel with PET-MAD, 10 runs (229 atoms): 735 to 2,636 s each on 16 vCPUs (AMD EPYC, Intel Xeon).", "r²SCAN relaxation of the stack in our DFT code, 10 runs (229 atoms): 164 to 574 s each on 16 vCPUs (AMD EPYC, Intel Xeon)."]}